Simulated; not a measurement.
{"formula": "HgCdTe2", "space_group": "Pmn2_1", "property": "point defect", "of": {"defect": "Mn on Cd's site"}, "method": {"name": "r²SCAN+rVV10 supercell at one k-point, searched from several starting structures in PBEsol, corrected for its size, and set against HSE06's band edges", "program": "VASP 6.6.1, with our DFT code for the band edges and the permittivity, and pydefect 0.10.1 for the correction", "known_error": "Twenty-nine levels of Ti to Cu, nearly all in tetrahedral semiconductors, were 0.2 eV from measured ones on average, but both in gaps of over 3.5 eV were 0.8 too high; formation energies were 0.5 eV off for Schottky and Frenkel pairs, nearly all in halides, and a like calculation of neutral oxygen vacancies was 0.8 eV off."}, "notes": ["Where Mn has a partly filled d or f shell, its levels are less sure, since r²SCAN misplaces such a shell.", "Only the nearest neighbours are listed, so longer bonds may be left out.", "The remaining notes are on the crystal's structure and ground state.", "The ground state's two gaps alone don't show whether spin–orbit coupling has inverted the bands.", "With spin–orbit coupling a gap in r²SCAN+rVV10 is usually too narrow, unless the bands are inverted, so it needn't be nearer the real one than the gap without."], "caution": "Some of these results are doubtful; see the notes after them.", "values": {"host_band_gap_eV": 0.72, "stable_charges": [0], "transition_levels": [], "formation_energy_with_fermi_level_at_valence_band_top_eV": {"0": 0.06}, "formation_energy_with_fermi_level_in_mid_gap_eV": 0.06, "growth_for_these_energies": {"favours_the_defect": "most", "chemical_potentials_from_elements_at_0_K_eV": {"Mn": -0.81, "Cd": -0.71}, "in_equilibrium_with": ["the phases into which the crystal would decompose, in its place", "solid CdTe from the Materials Project", "solid MnTe from our own calculations"]}, "unpaired_electrons": {"0": 5}}, "structure": {"cell": {"a": 4.604, "b": 7.965, "c": 7.568}, "sites": [["Hg", "2a", 0, 0.0829, 0], ["Cd", "2a", 0, 0.4177, 0.4997], ["Te", "2a", 0, 0.0841, 0.3739], ["Te", "2a", 0, 0.4173, 0.8729]], "relaxed_in": "r²SCAN+rVV10", "starting_structure": "a calculated one from the Alexandria database"}, "ground_state": {"method": "r²SCAN+rVV10", "program": "our DFT code", "energy_above_hull_meV_per_atom": 9, "magnetic_order": "none"}, "notes_on_the_results": {"notes": ["Charges from +3 to −1 were calculated, in a supercell of 48 atoms whose images lie 11.0 Å apart. There, at one mean-value k-point, away from Γ, VASP relaxed 28 defect structures with PBEsol, and then, with r²SCAN+rVV10, the best at each charge that the defect held. A relaxation stops, often at its first step in the second functional, once it is predicted to gain under 4 meV more in the first or 8 meV in the second, and that gain is counted. One that runs out of steps may have up to 50 meV left. The size correction (after Kumagai and Oba) uses a static permittivity of 13.5 to 14.5 by axis, from our DFT code's perturbation theory with r²SCAN. That functional gives this crystal a direct gap of only 0.34 eV, so the permittivity is a rough one, from a coarse k-mesh that avoids the points of high symmetry.", "Aligned by the mean electrostatic potential, HSE06's valence-band top lies 0.21 eV below r²SCAN+rVV10's, and its conduction-band bottom 0.21 eV above r²SCAN+rVV10's, whose gap is 0.30 eV with the supercell's settings. These values leave out spin–orbit coupling, which narrows the ground state's gap by 0.23 eV. Unless it is said below, a deep level stays put while those edges move, so its depth changes by that edge's shift.", "The defect is neutral at every Fermi level, with no level in the gap.", "At a charge of 0, with five unpaired electrons and 97% of the atoms' spin on one Mn, it has 4 Te at 2.73 Å, where Cd had 4 Te at 2.82 Å.", "These energies put the crystal 9 meV per atom above its competing phases of other formulas, which is within the functional's error, so it is taken as level with them, which narrows the chemical potentials' range or fixes them.", "With the Fermi level at the valence-band top, the formation energy is 3.58 eV at a charge of +3 and 2.26 eV at +2. By these runs those charges are never stable, and in a larger cell the defect may not keep them.", "Elemental Mn is taken as antiferromagnetic, body-centred cubic δ-Mn. That came out below α-Mn, the real form at room temperature, in the collinear magnetic orders that we calculated.", "Another form of this crystal is 5 meV per atom lower, so this one may be unstable to a distortion that this supercell can't hold.", "The remaining notes are on the crystal's structure and ground state.", "In r²SCAN+rVV10, a gap as narrow as this crystal's is often half the real one, or less."]}, "run_times": {"this_property": ["Our DFT code, r²SCAN single point, 2 runs (8 atoms): 10 s (45 k-points) and 20 s (144 k-points) on 4 vCPUs.", "Our DFT code, r²SCAN single point with band energies (8 atoms, 90 k-points, bands at 111 k-points): 14 s on 16 vCPUs (AMD EPYC).", "Our DFT code, r²SCAN single point with band energies, 2 runs (8 atoms, 90 k-points, bands at 4 k-points): 15 to 18 s each on 4 vCPUs (AMD EPYC).", "Our DFT code, HSE06 single point (8 atoms, 54 k-points): 1.8 min on 16 vCPUs (AMD EPYC).", "Our DFT code, r²SCAN single point with band energies (8 atoms, 72 k-points, bands at 4 k-points): 15 s on 4 vCPUs (AMD EPYC).", "Our DFT code, r²SCAN DFPT permittivity and Born charges with their ground state (8 atoms, 45 k-points): 3.0 min on 16 vCPUs (AMD EPYC).", "Our DFT code, r²SCAN DFPT Γ-point phonons with their ground state (8 atoms, 45 k-points): 15 min on 16 vCPUs (AMD EPYC).", "pydefect, finite-size charge corrections, 30 runs: 2 to 3 s each on 4 vCPUs, summing to 76 s.", "Its runs, timed or not, include those on the perfect crystal, and any on an element, but not those behind its hull of competing phases."]}}